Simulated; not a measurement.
{"formula": "VRh4Zn3", "space_group": "Pmmm", "property": "electric field gradients and quadrupole couplings", "method": {"name": "r²SCAN", "program": "dft", "known_error": "In our tests on 74 crystals, none a known magnet or with a U, 83 quadrupole couplings lay typically 10% from the measured ones, but small ones can be far off, and in four salts with nearly degenerate d orbitals Fe's Mössbauer splittings were mostly 1.6 to 3 times too large."}, "notes": ["The gradients are for atoms at rest. Vzz is the tensor's principal value of largest size. A coupling is the size of eQVzz/h, for the isotope's tabulated quadrupole moment Q (Stone, IAEA, INDC(NDS)-0833, 2021). A site's number counts its element's sites in the structure's order.", "The gradients are those of the magnetic state, whose order, uneven filling of the orbitals or slight distortion can give a site a gradient or an asymmetry that the structure's symmetry forbids. Where it makes a site's atoms differ, the largest is given. An NQR line leaves out the hyperfine field of that order, which would split it."], "caution": "Some of these results are doubtful; see the notes after them.", "structure": {"cell": {"a": 3.07, "b": 4.206, "c": 8.289}, "sites": [["V", "1a", 0, 0, 0], ["Rh", "1f", 0.5, 0.5, 0], ["Rh", "1h", 0.5, 0.5, 0.5], ["Rh", "2s", 0.5, 0, 0.2369], ["Zn", "1c", 0, 0, 0.5], ["Zn", "2r", 0, 0.5, 0.2527]], "relaxed_in": "r²SCAN", "starting_structure": "a calculated one from the Alexandria database"}, "values": {"sites": {"V": {"Vzz_1e21_V_per_m2": 1.85, "asymmetry": 0.69, "Vzz_axis": "along b", "isotope": "51V", "quadrupole_coupling_size_MHz": 2.33, "highest_NQR_line_MHz": 0.474}, "Rh1": {"Vzz_1e21_V_per_m2": -5.11, "asymmetry": 0.43}, "Rh2": {"Vzz_1e21_V_per_m2": 1.23, "asymmetry": 0.69}, "Rh3": {"Vzz_1e21_V_per_m2": -5.53, "asymmetry": 0.02}, "Zn1": {"Vzz_1e21_V_per_m2": 2.41, "asymmetry": 0.96, "isotope": "67Zn", "quadrupole_coupling_size_MHz": 7.12, "highest_NQR_line_MHz": 1.9}, "Zn2": {"Vzz_1e21_V_per_m2": 0.56, "asymmetry": 0.93, "isotope": "67Zn", "quadrupole_coupling_size_MHz": 1.64, "highest_NQR_line_MHz": 0.438}}}, "ground_state": {"method": "r²SCAN", "program": "dft", "energy_above_hull_meV_per_atom": 24, "magnetic_order": "ferromagnetic", "kind_of_order_is_decided_in_this_method": false}, "notes_on_the_results": {"notes": ["By Löwdin's projections, V's d orbitals hold 3.77 electrons, and dxy + dx²−y² − (dxz + dyz)/2 − dz² is +0.04, with z along the axis of Vzz. These counts move charge from anions to cations, so they compare only between sites with like neighbours, and to about 0.03 electron. A positive imbalance makes Vzz more positive, but uneven p orbitals, which aren't counted, often outweigh it.", "At Rh1, Rh2, Rh3, Zn1 and Zn2, a coarser mesh of k-points may change the gradient by up to a quarter, or by 0.04 × 10²¹ V/m² where it is small.", "Where the asymmetry is near 1, Vzz's sign and axis say little.", "The remaining notes are on the crystal's structure and ground state.", "Another structure of this formula, one built by analogy with a form of ScRh₄Zn₃, in space group R-3m, lies 22 meV per atom below the crystal.", "The magnetic order is undecided, since the lowest states are too close to rank with confidence. DFT often gives a metal weak moments that the real one lacks, so this one's may not be real."]}, "run_times": {"this_property": ["r²SCAN single point with electric field gradients, 2 runs (8 atoms, spin-polarised): 70 s (1,728 k-points) and 2.2 min (3,528 k-points) on 16 vCPUs (AMD EPYC).", "r²SCAN single point (8 atoms, 768 k-points, spin-polarised): 49 s on 16 vCPUs (AMD EPYC).", "Together these used 68 vCPU-minutes."]}}